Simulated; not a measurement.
{"guest": "B", "face": "θ-CuAl₂(001)", "about": "B in place of Al, from the face inwards. That bears on whether it gathers at the face of a growing film of CuAl2, or is buried in it. The face was cut from the crystal with a = 6.04, c = 4.87 Å, with Al outermost.", "method": "Plane-wave PAW DFT in VASP 6.6.1, with its usual datasets at 450 eV. rev-vdW-DF2 made the structures, from the proposals of the learned potential PET-MAD. RPBE, BEEF-vdW and r²SCAN+rVV10 are single points on those, with all lengths scaled to each one's own lattice. The face is an ideal one, in a small cell with no other defect, and energies are electronic unless they say otherwise. The slab is Al48Cu20, 11.9 Å thick with its lowest 24 atoms held, in a cell of 0.73 nm² by 25.7 Å. Its k-mesh is 3×3 for structures and 4×4 shifted for energies, which are extrapolated from a Gaussian smearing of 0.2 eV, and have a dipole correction. The slab's runs have no spin, and each state was tested for a magnet from one start in rev-vdW-DF2. Against rev-vdW-DF2's, lengths are +1.1% in RPBE, +0.4% in BEEF-vdW, -1.1% in r²SCAN+rVV10. The guest is counted from BH3 less 3/2 H2, in the gas, and the atom that it replaces from solid Al, which needn't be in equilibrium with this compound.", "search": "One Al atom was replaced in each of 3 of its planes. At each site, PET-MAD relaxed 32 starts up to 1.5 Å off the site, and DFT the lowest one or two that stayed within 2.4 Å of it and left the other atoms on theirs. Any structure in which whole planes of the film had slid was set aside, even if lower, since these values are for the unfaulted film. The guest may be lower between the atoms, on top of the face, or where a neighbour has filled the site, none of which is sought here, and nor is any barrier.", "known_errors": ["Our check against measurements, mostly quoted ones, had only lone atoms in pure metals, with no halogen and only two on a lattice site. It added the interstitials' zero-point energies. For the deepest H's energy against the enthalpy of solution in the bulk, in 14 cases (H), rev-vdW-DF2 was off by a mean 0.11 eV (24% of their mean size), and by 21% in the changes between them, which met our mark. The first figure is 42% in RPBE, 52% in BEEF-vdW and 23% in r²SCAN+rVV10. For the face's state against the deepest, beside the enthalpy of segregation, in 15 cases (C, S, Si and H), rev-vdW-DF2 was off by a mean 0.29 eV (23% of their mean size), and by 56% in the changes between them, which missed our mark. The first figure is 25% in RPBE, 25% in BEEF-vdW and 30% in r²SCAN+rVV10. Those on a lattice site were off by 0.70 eV (50%) and 0.75 eV (79%), against measurements that we had marked beforehand as weak.", "In random samples, the differences between a case's states and tops moved by a mean 0.01 eV (1% of their mean size) and at most 0.10 eV, in 174 cases, with two more k-points each way in rev-vdW-DF2. Lone atoms' formation energies then moved by a mean 0.01 eV (1% of their mean size) and at most 0.14 eV, in 171 cases. The Bader charges' grid wasn't tested.", "Our DFT code, a second code with its own datasets, differed on the energies between states and tops by a mean 0.02 eV (1% of their mean size) and at most 0.14 eV, in 122 cases, and in r²SCAN+rVV10 by a mean 0.02 eV (1% of their mean size) and at most 0.15 eV, in 122 cases. It didn't repeat the formation energies.", "On lattice sites, a larger slab moved those differences in rev-vdW-DF2 by a mean 0.11 eV (13% of their mean size) and at most 0.53 eV, in 18 cases, and the formation energies by a mean 0.09 eV (5% of their mean size) and at most 0.59 eV, in 20 cases.", "Between the atoms, a larger slab moved those differences in rev-vdW-DF2 by a mean 0.08 eV (4% of their mean size) and at most 0.37 eV, in 9 cases, and the formation energies by a mean 0.05 eV (4% of their mean size) and at most 0.20 eV, in 9 cases.", "With three times the starts, on the same potential, 1 of 119 states and 1 of 15 tops were new or over 0.05 eV lower."], "sites": [{"site_under_the_outermost_atoms_Å": 0.0, "the_guest_lies": "beside or over the vacancy, rather than in it", "formation_energy_eV": {"rev-vdW-DF2": 0.25, "RPBE": 0.46, "BEEF-vdW": 0.34, "r²SCAN+rVV10": 0.3, "range": "0.21 eV, 62% of their mean size", "signs": "agree"}, "energy_over_that_at_4.7_Å_eV": {"rev-vdW-DF2": -0.61, "RPBE": -0.64, "BEEF-vdW": -0.71, "r²SCAN+rVV10": -0.61, "range": "0.10 eV, 16% of their mean size", "signs": "agree"}, "in_rev-vdW-DF2": {"move_off_the_site_Å": 0.88, "height_over_the_clean_face's_outermost_atoms_Å": -0.83, "nearest_neighbours_Å": {"Al": [2.16, 2.29, 2.31, 2.31], "Cu": [2.26, 2.27]}, "bader_charge_e": -1.88, "largest_move_of_a_film_atom_Å": 0.3, "it_and_its_neighbours_Å": "B 0.00 0.00 -0.83; Al 2.04 0.00 -0.10; Cu -1.01 2.03 -0.94; Cu -1.01 -2.03 -0.94; Al -1.82 0.00 -2.22; Al 1.04 1.38 -2.36; Al 1.04 -1.39 -2.36"}}, {"site_under_the_outermost_atoms_Å": 2.3, "the_guest_lies": "beside or over the vacancy, rather than in it", "formation_energy_eV": {"rev-vdW-DF2": 0.97, "RPBE": 1.16, "BEEF-vdW": 1.13, "r²SCAN+rVV10": 1.06, "range": "0.19 eV, 18% of their mean size", "signs": "agree"}, "energy_over_that_at_4.7_Å_eV": {"rev-vdW-DF2": 0.11, "RPBE": 0.07, "BEEF-vdW": 0.08, "r²SCAN+rVV10": 0.15, "range": "0.08 eV, 78% of their mean size", "signs": "agree"}, "in_rev-vdW-DF2": {"move_off_the_site_Å": 1.43, "height_over_the_clean_face's_outermost_atoms_Å": -0.91, "nearest_neighbours_Å": {"Al": [2.17, 2.18, 2.23, 2.41], "Cu": [2.2, 2.2]}, "bader_charge_e": -1.87, "largest_move_of_a_film_atom_Å": 0.4, "it_and_its_neighbours_Å": "B 0.00 0.00 -0.91; Al 1.27 1.44 0.11; Al 1.27 -1.45 0.10; Cu -0.94 1.99 -1.01; Cu -0.93 -1.99 -1.01; Al -2.09 0.00 -0.15; Al 1.94 -0.01 -2.34"}}, {"site_under_the_outermost_atoms_Å": 4.7, "the_guest_lies": "beside or over the vacancy, rather than in it", "formation_energy_eV": {"rev-vdW-DF2": 0.86, "RPBE": 1.09, "BEEF-vdW": 1.05, "r²SCAN+rVV10": 0.91, "range": "0.23 eV, 24% of their mean size", "signs": "agree"}, "in_rev-vdW-DF2": {"move_off_the_site_Å": 1.24, "height_over_the_clean_face's_outermost_atoms_Å": -4.66, "nearest_neighbours_Å": {"Al": [2.2, 2.2, 2.35, 2.37], "Cu": [2.41, 2.41, 2.46, 2.47]}, "bader_charge_e": -1.86, "largest_move_of_a_film_atom_Å": 0.11, "it_and_its_neighbours_Å": "B 0.00 0.00 -4.66; Al 1.71 1.39 -4.70; Al 1.71 -1.39 -4.70; Al 0.26 0.00 -2.33; Al 0.25 0.00 -7.01; Cu -0.52 -2.06 -3.51; Cu -0.51 2.06 -3.51; Cu -0.50 2.08 -5.87; Cu -0.50 -2.09 -5.87"}}], "doubts": ["Some of these results are doubtful; see the notes after them."], "notes_on_the_results": {"doubts": ["The state at 2.3 Å isn't the lowest that was found. A structure with one of the film's atoms moved by over 1.5 Å lies 0.54 eV lower, in rev-vdW-DF2 on the structures' mesh, and such structures weren't sought for themselves.", "The state at 4.7 Å may be a magnet, as its test with spin gave no usable energy."]}, "run_times": ["rev-vdW-DF2 single points on a crystal at several volumes in VASP, 2 runs (1 to 6 atoms): 364 to 532 s each on 16 vCPUs (AMD EPYC).", "RPBE single points on a crystal at several volumes in VASP, 2 runs (1 to 6 atoms): 19 to 125 s each on 16 vCPUs (AMD EPYC).", "BEEF-vdW single points on a crystal at several volumes in VASP, 2 runs (1 to 6 atoms): 347 to 625 s each on 16 vCPUs (AMD EPYC).", "r²SCAN+rVV10 single points on a crystal at several volumes in VASP, 2 runs (1 to 6 atoms): 100 to 693 s each on 16 vCPUs (AMD EPYC).", "a search with the learned potential PET-MAD, 4 runs (68 atoms): 64 to 107 s each on 16 vCPUs (AMD EPYC, Intel Xeon).", "rev-vdW-DF2 relaxation of a slab in VASP, with the learned potential PET-MAD choosing the steps, 10 runs (68 atoms): 412 to 3,234 s each on 16 vCPUs (AMD EPYC, Intel Xeon).", "rev-vdW-DF2 single point on a slab in VASP, with Bader's charges by critic2, 5 runs (68 atoms): 350 to 613 s each on 16 vCPUs (AMD EPYC).", "RPBE, BEEF-vdW and r²SCAN+rVV10 single points on a slab in VASP, 4 runs (68 atoms): 1,999 to 3,425 s each on 16 vCPUs (AMD EPYC, Intel Xeon).", "rev-vdW-DF2 test for spin in VASP, 4 runs (68 atoms): 1,220 to 8,833 s each on 16 vCPUs (AMD EPYC).", "rev-vdW-DF2 relaxation of a molecule, and its single points in four functionals, in VASP, 2 runs (2 to 4 atoms): 132 to 462 s each on 16 vCPUs (AMD EPYC)."]}